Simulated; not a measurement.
{"formula": "La3Ag2Zn2Si4", "space_group": "Immm", "property": "optical response and colour of a metal", "method": {"name": "r²SCAN", "program": "dft", "known_error": "In our tests on 21 metals, its reflectance near 633 nm missed the measured one by 4 percentage points in the median, but by 19 to 28 in copper, TiN and AuAl₂, and in an earlier test by 38 in VN."}, "notes": ["The spectrum is that of independent particles, without local fields or spin–orbit coupling. The free electrons' damping isn't calculated, but taken as 0.1 eV. The transitions between bands are smeared by 0.1 eV, and their lifetimes, which would smooth peaks and dips, are left out.", "A reflectance is a flat surface's at normal incidence, and the colour is that of its mirror reflection in daylight. They and ε are means over polarisations. The film is free-standing and has that mean ε, and the sunlight is AM1.5G. The sphere is far smaller than the wavelength, and a value for a range is a mean over photon energy.", "r²SCAN misplaces the f levels of La, so the transitions from or to them are unreliable.", "The lowest plasmon is taken as the first energy at which ε₁ rises through zero with an ε₂ under 2, or under 5 if that zero is sharp. The strongest peak of energy loss can lie far higher. Over 8 eV ε₁ often grazes zero, so the plasmon can be many eV wide, and another zero could have counted. Its energy hasn't been tested against measurement."], "values": {"unscreened_plasma_energy_of_free_electrons_eV": 3.06, "least_unscreened_plasma_energy_over_polarisations_eV": 2.74, "polarisation_of_plasmon_and_onset": "along a", "lowest_plasmon_eV": 13.55, "interband_onset_eV": null, "reflectance_percent": {"450 nm": 48, "550 nm": 45, "633 nm": 46, "650 nm": 46}, "permittivity_at_633_nm": {"ε1": 6.1, "ε2": 17}, "interband_ε2": {"0.5 eV": 44, "0.75 eV": 26, "1 eV": 23, "1.25 eV": 20, "1.5 eV": 16, "2 eV": 16, "3 eV": 14, "5 eV": 7.8}, "colour_CIELAB": {"L*": 73, "a*": 1, "b*": -2, "C*": 2}, "sunlight_absorbed_by_an_opaque_piece_percent": 50, "daylight_through_a_10_nm_film_percent": 27, "width_of_hyperbolic_range_eV": 0.0, "absorption_of_a_small_sphere_in_water_um2_per_um3": {"400 to 700 nm": 14, "700 to 1350 nm": 6.6}, "mean_interband_ε2_from_800_to_2500_nm": 24}, "structure": {"cell": {"a": 4.259, "b": 4.366, "c": 25.108}, "sites": [["La", "2a", 0, 0, 0], ["La", "4j", 0.5, 0, 0.1463], ["Ag", "4i", 0, 0, 0.2502], ["Zn", "4j", 0.5, 0, 0.4056], ["Si", "4i", 0, 0, 0.4527], ["Si", "4j", 0.5, 0, 0.3104]], "relaxed_in": "r²SCAN", "starting_structure": "a calculated one, made by putting other elements into a structure from the Materials Project or the Crystallography Open Database and relaxing it with the learned potential PET-OMat"}, "ground_state": {"method": "r²SCAN", "program": "dft", "energy_above_hull_meV_per_atom": 19, "magnetic_order": "none"}, "notes_on_the_results": {"notes": ["The free electrons' plasma energy is 3.06 eV (3.3 along a, 3.1 along b and 2.7 along c). The plasmon is given for light polarised along a, where the crystal conducts best. That polarisation's ε₁ first rises through zero at 0.83 eV, but with an ε₂ of 22 that is too damped to count as a plasmon. The lowest zero that is sharp, or has little loss, is the plasmon at 13.55 eV.", "For light polarised along a, the ε₂ of the transitions between bands is already over 1 at 0.3 eV, the lowest energy that is looked at, so no onset is given. A clear window, in which it stays under 1 just above the plasmon, is looked for only where the plasmon lies under 5 eV.", "At 633 nm, depending on the polarisation, it reflects 47% along a, 42% along b and 49% along c, a contrast of 7 points.", "The absorption of a small sphere of it in water has no strong, clear peak between 0.5 and 5 eV, but rises to 62 μm² per μm³ by 5 eV. The sphere's plasmon needs ε₁ near −3.5 and a small ε₂.", "From 2.47 eV to 3.43 eV, ε₁ is negative for one polarisation and positive for another, and that is the widest of several such stretches. But to count as hyperbolic it has to be larger in size than ε₂ in both, and no such range is 0.05 eV wide. Within that stretch it comes nearest at 3.22 eV, where ε is −0.32 + 13i along a, 3.1 + 15i along b and −2.4 + 12i along c."]}, "run_times": {"this_property": ["r²SCAN single point with independent-particle optics (11 atoms, 240 k-points, 160 bands, k·p interpolation between the k-points): 2.8 min on 4 vCPUs (AMD EPYC)."]}}